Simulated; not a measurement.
{"material": "amorphous SiO₂/largely crystalline HfO₂ with an oxide layer of 50% Ge and 50% Y", "family": "dipole layers between amorphous silica and largely crystalline hafnia", "design": {"dopant": "Y", "codopant": "Ge", "share": 50}, "added_cations_1e14_per_cm2": {"Ge": 3.63, "Y": 3.63}, "method": "Learned potentials made this structure. NEP89 quenched the two films, and PET-MAD relaxed them, and then, with every mass set to 25 u, melted the middle of the stack at 5000 K, held it at 3200 K for 4.5 ps, cooled it to 1400 K in 9 ps and then to 100 K, and relaxed it. r²SCAN at 500 eV (PAW, Γ point, dipole correction) then relaxed it for up to 12 steps, towards 0.12 eV/Å. Atoms tagged 0 stayed where the potentials put them, and those tagged 2 moved as one body. The undoped stacks' and crystalline oxides' values were calculated beforehand in the DFT code, with the same PAW files. A threshold shift is the vacuum step of a blank, which is the same stack with a layer of HfO₂, less this stack's.", "check_against_measurements": "This method missed its check: for six elements, differences between mean shifts were 0.32 V off, where 0.25 was allowed and predicting no change gives 0.44. That supports a large change's direction, and not its size. The other quantities are unchecked. No measured shift was compared for Ge. Measured with Y alone, in other stacks: −0.14 V for 0.1 nm of its oxide, and −0.22 V for 0.7 nm (Zheng et al., IEEE Transactions on Electron Devices, 2022).", "limits": "There is no silicon channel, gate metal or fixed charge, and the layer was put at the interface by hand. The potentials have no explicit long-range electrostatics. PET-MAD's energies favour large dipoles more than r²SCAN's do, so it probably exaggerates differences between layers. The slab's free faces can set its gap. The melt's height is fixed by an assumed volume for each oxide, which the added thickness mostly repeats.", "note": "This is one small glass. Its step scatters from glass to glass by 0.6 to 1.2 V, depending on the layer, so only the mean of many is a prediction. A state's shares are as the DFT code divides it among the atoms, and another division would give other shares.", "zero_of_the_shifts": "The blank only adds HfO₂ to HfO₂, which should shift nothing, yet its vacuum step lies 0.26 ± 0.05 V from that of the stack with no layer, for an unknown cause. So the zero of these shifts is unsure by about that much, and those from the blank were mostly more negative than the measured ones. This layer's mean shift is negative from the blank and positive from the stack with no layer, so the calculation doesn't show which way it moves a threshold.", "threshold_shift_of_all_cells_V": {"mean": -0.162, "standard_error": 0.073, "cells": 127, "mean_from_the_stack_with_no_layer": 0.098}, "r2SCAN": {"vacuum_step_hafnia_less_silica_eV": -1.237, "slab_gap_eV": 4.195, "highest_filled_state_shares": {"O": 0.94, "Si": 0.01, "Hf": 0.03, "Y": 0.02, "Ge": 0.0}, "lowest_empty_state_shares": {"O": 0.4, "Si": 0.0, "Hf": 0.59, "Y": 0.0, "Ge": 0.01}, "threshold_shift_V": -0.129, "largest_force_left_eV_per_angstrom": 0.431, "dopants": {"Ge": {"effective_coordination_number": 3.97, "oxygen_bond_angstrom": 1.756, "share_of_its_oxygens_on_Si": 0.27, "share_of_its_oxygens_on_Hf": 0.53}, "Y": {"effective_coordination_number": 4.82, "oxygen_bond_angstrom": 2.254, "share_of_its_oxygens_on_Si": 0.24, "share_of_its_oxygens_on_Hf": 0.65}}, "Si_O_Si_bridges": 44, "oxygens_on_one_Si": 8, "O_O_bonds": 0}, "structure_from_the_learned_potentials": {"cell_angstrom": [10.5, 10.5, 29.0], "elements": "O O O O O Si Si O Si Si Si Si O O O O O O Si O O O Si O Si Si O Si Si O O O O O O Si O O O O Si O O O O Si Si Si O O O Si Si Si O O O O O O O Si O O O Si O O Si Si O O Hf O O O Hf Hf O O O O Hf O O Hf O O Hf O Hf O O O Hf O O O O O Hf Hf O O O O O O O Hf O O O O O O O Hf Hf Hf Hf O O O O O Hf O O Hf Hf O O Hf Hf O O Hf Hf O Hf Hf O O O O Y O O O Y O Ge O Ge O Y Ge O Ge Y O O O O O", "tags": "0001110111010010110000111011001110100011000101001010110000100111100011111221121121211121112222111222211222222112111211222111222222121121121112211111111111111111111111", "positions_angstrom": [[0.65, 7.372, 8.608], [7.923, 1.244, 8.836], [8.606, 9.774, 5.823], [2.55, 3.087, 12.476], [2.935, 0.007, 10.867], [8.2, 6.491, 9.81], [7.054, 9.508, 6.266], [7.21, 6.348, 11.098], [8.244, 2.799, 9.213], [4.01, 3.768, 12.429], [3.577, 5.791, 7.198], [3.274, 10.116, 12.402], [9.646, 9.429, 8.131], [1.666, 3.479, 5.271], [9.044, 7.837, 10.124], [0.365, 2.667, 7.37], [1.298, 4.418, 10.246], [2.313, 6.775, 10.985], [6.63, 6.561, 7.001], [2.725, 1.775, 6.893], [2.504, 6.864, 6.599], [7.392, 6.573, 8.446], [1.585, 1.879, 12.923], [0.854, 1.294, 11.554], [6.839, 2.708, 11.878], [6.426, 0.661, 8.574], [5.716, 0.279, 9.984], [10.229, 4.339, 10.553], [10.016, 9.482, 6.563], [9.395, 3.806, 5.499], [9.667, 2.909, 10.015], [9.31, 5.347, 9.687], [4.892, 9.998, 12.434], [0.58, 0.2, 6.38], [7.186, 9.085, 11.55], [1.262, 1.297, 7.383], [8.175, 3.65, 7.812], [7.003, 2.709, 5.572], [7.134, 3.23, 10.334], [1.104, 6.538, 13.322], [0.353, 3.848, 6.223], [1.536, 0.612, 8.811], [5.041, 6.431, 7.29], [7.093, 1.089, 12.025], [3.737, 4.37, 6.453], [2.391, 7.196, 12.556], [5.783, 1.675, 5.882], [3.136, 2.977, 5.888], [7.725, 3.367, 13.015], [4.432, 2.27, 5.154], [2.64, 0.7, 13.456], [7.929, 3.869, 6.225], [2.62, 5.353, 10.228], [1.413, 0.277, 10.393], [6.676, 9.743, 7.839], [6.801, 7.912, 6.096], [5.627, 1.62, 7.516], [6.175, 0.134, 5.44], [3.837, 4.757, 11.126], [0.434, 5.36, 6.84], [0.163, 8.031, 6.146], [10.255, 8.531, 9.327], [0.518, 9.425, 10.422], [5.221, 2.793, 12.039], [2.402, 8.791, 12.715], [0.928, 6.899, 7.052], [2.892, 5.455, 8.63], [7.207, 5.324, 6.114], [6.195, 10.365, 11.495], [10.11, 5.863, 13.307], [8.954, 7.043, 13.182], [6.493, 7.543, 13.757], [10.143, 2.312, 18.374], [1.44, 0.127, 21.833], [10.184, 8.232, 23.843], [6.722, 6.506, 20.185], [6.583, 7.696, 18.391], [3.187, 1.544, 22.316], [3.159, 9.205, 20.186], [10.167, 1.15, 20.144], [6.689, 0.174, 23.787], [1.608, 0.943, 18.048], [10.185, 6.792, 22.319], [8.812, 0.378, 17.958], [4.307, 4.248, 13.957], [8.431, 5.154, 19.663], [4.936, 7.907, 22.029], [4.619, 8.585, 18.064], [1.607, 10.319, 19.771], [0.6, 2.414, 14.07], [4.937, 9.38, 23.418], [8.448, 5.379, 21.833], [3.186, 0.175, 23.789], [8.433, 7.905, 22.031], [3.203, 2.412, 18.382], [3.209, 1.294, 20.2], [10.058, 2.903, 16.479], [6.683, 8.233, 23.846], [4.936, 2.658, 22.026], [6.688, 5.423, 23.788], [4.937, 4.13, 23.416], [1.337, 4.961, 19.719], [4.404, 0.719, 17.982], [10.189, 5.424, 23.793], [3.187, 5.425, 23.791], [3.187, 8.235, 23.843], [8.448, 0.127, 21.833], [1.439, 5.377, 21.834], [10.189, 0.173, 23.791], [10.444, 7.777, 18.318], [3.201, 3.929, 19.815], [8.437, 2.656, 22.031], [10.094, 3.896, 19.786], [1.19, 6.154, 18.091], [9.899, 8.598, 16.555], [1.436, 7.905, 22.032], [6.826, 4.045, 15.736], [3.228, 6.975, 17.975], [3.185, 6.795, 22.318], [6.684, 6.794, 22.319], [1.437, 9.38, 23.418], [5.151, 6.075, 18.175], [8.098, 6.018, 17.843], [5.215, 3.299, 18.312], [4.941, 0.131, 21.832], [10.189, 2.983, 23.84], [8.437, 9.379, 23.418], [6.685, 2.984, 23.842], [1.44, 2.656, 22.029], [1.439, 4.129, 23.418], [8.565, 10.037, 19.787], [3.189, 2.983, 23.842], [5.494, 6.306, 15.609], [4.938, 5.004, 19.813], [6.686, 1.546, 22.317], [10.136, 6.414, 20.11], [6.564, 9.258, 19.76], [8.44, 4.129, 23.417], [4.775, 10.182, 19.695], [6.646, 1.224, 20.035], [4.806, 4.353, 15.85], [10.188, 1.542, 22.316], [4.938, 5.38, 21.832], [3.169, 6.406, 19.957], [3.128, 5.539, 16.502], [1.404, 3.486, 18.162], [1.366, 3.982, 15.907], [3.333, 2.873, 16.344], [3.789, 6.729, 13.239], [8.461, 0.427, 15.225], [7.754, 5.977, 15.635], [8.201, 3.134, 18.39], [6.692, 2.674, 19.076], [0.006, 9.139, 19.824], [8.557, 9.756, 16.474], [7.19, 8.61, 16.622], [3.197, 10.009, 16.664], [7.474, 7.566, 12.327], [4.046, 8.767, 15.188], [4.847, 7.445, 14.447], [8.806, 2.509, 14.708], [6.718, 4.003, 20.258], [1.905, 8.639, 17.851], [10.042, 4.774, 12.108], [9.834, 5.158, 14.753], [8.527, 8.26, 18.879]]}, "structure_after_r2SCAN": {"cell_angstrom": [10.5, 10.5, 29.0], "elements": "O O O O O Si Si O Si Si Si Si O O O O O O Si O O O Si O Si Si O Si Si O O O O O O Si O O O O Si O O O O Si Si Si O O O Si Si Si O O O O O O O Si O O O Si O O Si Si O O Hf O O O Hf Hf O O O O Hf O O Hf O O Hf O Hf O O O Hf O O O O O Hf Hf O O O O O O O Hf O O O O O O O Hf Hf Hf Hf O O O O O Hf O O Hf Hf O O Hf Hf O O Hf Hf O Hf Hf O O O O Y O O O Y O Ge O Ge O Y Ge O Ge Y O O O O O", "tags": "0001110111010010110000111011001110100011000101001010110000100111100011111221121121211121112222111222211222222112111211222111222222121121121112211111111111111111111111", "positions_angstrom": [[0.65, 7.372, 8.608], [7.923, 1.244, 8.836], [8.606, 9.774, 5.823], [2.474, 2.757, 12.16], [2.942, 0.042, 10.899], [8.196, 6.494, 9.8], [7.054, 9.508, 6.266], [7.23, 6.358, 11.091], [8.201, 2.808, 9.214], [3.82, 3.634, 12.285], [3.577, 5.791, 7.198], [3.289, 10.029, 12.412], [9.646, 9.429, 8.131], [1.666, 3.479, 5.271], [8.993, 7.869, 10.069], [0.365, 2.667, 7.37], [1.253, 4.333, 10.125], [2.289, 6.66, 10.952], [6.63, 6.561, 7.001], [2.725, 1.775, 6.893], [2.504, 6.864, 6.599], [7.392, 6.573, 8.446], [1.504, 1.678, 12.814], [0.677, 1.061, 11.53], [6.72, 2.797, 11.85], [6.426, 0.661, 8.574], [5.757, 0.321, 10.013], [10.209, 4.354, 10.514], [10.016, 9.482, 6.563], [9.395, 3.806, 5.499], [9.582, 2.913, 10.077], [9.309, 5.36, 9.634], [4.909, 10.099, 12.436], [0.58, 0.2, 6.38], [7.197, 9.137, 11.634], [1.262, 1.297, 7.383], [8.175, 3.65, 7.812], [7.003, 2.709, 5.572], [7.056, 3.261, 10.312], [1.202, 6.497, 13.306], [0.353, 3.848, 6.223], [1.536, 0.612, 8.811], [5.041, 6.431, 7.29], [7.144, 1.183, 12.042], [3.737, 4.37, 6.453], [2.498, 7.098, 12.502], [5.783, 1.675, 5.882], [3.136, 2.977, 5.888], [7.535, 3.477, 13.065], [4.432, 2.27, 5.154], [2.495, 0.516, 13.489], [7.929, 3.869, 6.225], [2.565, 5.272, 10.174], [1.424, 0.18, 10.364], [6.676, 9.743, 7.839], [6.801, 7.912, 6.096], [5.627, 1.62, 7.516], [6.175, 0.134, 5.44], [3.778, 4.584, 10.974], [0.434, 5.36, 6.84], [0.163, 8.031, 6.146], [10.242, 8.506, 9.305], [0.605, 9.297, 10.382], [5.134, 2.732, 12.06], [2.388, 8.703, 12.556], [0.928, 6.899, 7.052], [2.892, 5.455, 8.63], [7.207, 5.324, 6.114], [6.222, 10.411, 11.527], [10.144, 6.004, 13.189], [9.238, 7.306, 12.795], [6.641, 7.144, 13.697], [9.237, 1.713, 17.712], [0.549, -0.569, 21.195], [9.294, 7.536, 23.205], [5.857, 5.826, 19.465], [5.731, 7.038, 17.608], [2.296, 0.848, 21.678], [2.251, 8.487, 19.434], [9.289, 0.513, 19.482], [5.798, -0.522, 23.15], [0.688, 0.35, 17.369], [9.294, 6.096, 21.682], [7.994, -0.162, 17.307], [3.791, 4.265, 13.738], [7.562, 4.488, 19.063], [4.045, 7.211, 21.391], [3.765, 7.952, 17.391], [0.671, 9.643, 19.061], [0.428, 2.222, 13.862], [4.046, 8.684, 22.78], [7.557, 4.682, 21.196], [2.296, -0.522, 23.151], [7.543, 7.208, 21.394], [2.287, 1.783, 17.775], [2.299, 0.591, 19.562], [9.063, 2.595, 15.823], [5.792, 7.537, 23.208], [4.045, 1.962, 21.388], [5.797, 4.727, 23.15], [4.046, 3.434, 22.779], [0.431, 4.28, 19.152], [3.451, 0.083, 17.33], [9.299, 4.727, 23.155], [2.296, 4.729, 23.153], [2.297, 7.538, 23.206], [7.557, -0.569, 21.196], [0.548, 4.681, 21.196], [9.298, -0.524, 23.153], [9.447, 7.059, 17.664], [2.279, 3.252, 19.236], [7.546, 1.959, 21.393], [9.204, 3.217, 19.213], [0.32, 5.472, 17.521], [8.996, 7.981, 15.936], [0.545, 7.209, 21.395], [5.85, 3.474, 15.552], [2.289, 6.532, 17.586], [2.294, 6.098, 21.68], [5.793, 6.098, 21.682], [0.546, 8.684, 22.781], [4.184, 5.337, 17.588], [7.616, 5.421, 17.234], [4.318, 2.588, 17.866], [4.051, -0.565, 21.195], [9.298, 2.287, 23.202], [7.546, 8.682, 22.78], [5.794, 2.288, 23.204], [0.549, 1.959, 21.391], [0.548, 3.433, 22.78], [7.63, 9.422, 19.125], [2.298, 2.287, 23.205], [5.263, 6.102, 15.53], [4.045, 4.271, 19.232], [5.795, 0.849, 21.68], [9.243, 5.752, 19.523], [5.644, 8.584, 19.084], [7.549, 3.433, 22.78], [3.874, 9.516, 19.036], [5.828, 0.532, 19.405], [4.036, 4.177, 15.697], [9.297, 0.846, 21.679], [4.047, 4.684, 21.194], [2.291, 5.721, 19.472], [2.297, 5.488, 15.887], [0.483, 2.842, 17.599], [0.624, 3.875, 15.606], [2.559, 2.748, 15.974], [3.977, 6.744, 13.031], [8.042, -0.222, 14.511], [7.304, 4.852, 15.078], [7.316, 2.539, 17.813], [5.84, 2.019, 18.509], [-0.938, 8.476, 19.147], [7.776, 9.233, 15.846], [6.229, 8.433, 16.076], [2.409, 9.381, 15.948], [7.584, 7.588, 12.302], [3.966, 8.78, 14.694], [4.976, 7.418, 14.375], [8.72, 1.688, 13.926], [5.856, 3.318, 19.721], [0.952, 8.072, 17.222], [10.074, 4.822, 12.05], [9.64, 5.28, 14.54], [7.588, 7.672, 18.184]]}, "run_times": ["melt and quench of 2 cells with the learned potential PET-MAD, 64 runs (166 atoms): 2,985 to 5,822 s each on 4 vCPUs (AMD EPYC, Intel Xeon).", "r²SCAN relaxation, 128 runs (166 atoms): 103 to 894 s each on 16 vCPUs (AMD EPYC, Intel Xeon).", "HSE06 single point, 4 runs (166 atoms): 470 to 863 s each on 16 vCPUs (AMD EPYC, Intel Xeon)."]}